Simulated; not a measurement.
{"formula": "Cs2In2(Te4O10)(TeO3)2", "space_group": "P-1", "property": "relaxed structure and ground state", "method": {"name": "PBEsol", "program": "VASP 6.6.1", "in_general": "The crystal is relaxed with density functional theory in VASP, a plane-wave PAW code, using PBEsol, a GGA functional, with spin. DFT starts from a learned potential's guess (PET-MAD or PET-OMat) where that lies near the starting structure, and from the starting structure too where the guess goes far. A few collinear magnetic orders are tried wherever a moment survives, and the relaxation keeps the starting symmetry unless such an order lowers it. All this is at 0 K, for perfectly ordered crystals, without zero-point energy, spin–orbit coupling, a Hubbard U or long-range dispersion forces. VASP gives the energies, forces and stresses, and our own optimiser moves the atoms and the cell, with the stress corrected for the finite cutoff."}, "notes": ["Its formula, as written here, counts as 2 formula units."], "structure": {"cell": {"a": 5.806, "b": 7.799, "c": 11.172, "alpha": 78.56, "beta": 89.7, "gamma": 70.9}, "sites": [["Cs", "2i", 0.1546, 0.6172, 0.3366], ["In", "1a", 0, 0, 0], ["In", "1f", 0.5, 0, 0.5], ["Te", "2i", 0.061, 0.8391, 0.6497], ["Te", "2i", 0.2232, 0.5139, 0.9193], ["Te", "2i", 0.4816, 0.0371, 0.1581], ["O", "2i", 0.1132, 0.4608, 0.1055], ["O", "2i", 0.1824, 0.2284, 0.4208], ["O", "2i", 0.1931, 0.7609, 0.9239], ["O", "2i", 0.2394, 0.5852, 0.7309], ["O", "2i", 0.2561, 0.1265, 0.9113], ["O", "2i", 0.2621, 0.9034, 0.158], ["O", "2i", 0.2559, 0.8363, 0.5134], ["O", "2i", 0.3845, 0.0567, 0.6784]], "relaxed_in": "PBEsol", "starting_structure": "a measured one from the Crystallography Open Database", "before_relaxation": {"space_group": "P-1", "cell": {"a": 5.808, "b": 7.746, "c": 11.288, "alpha": 79.55, "beta": 89.42, "gamma": 69.38}, "sites": [["Cs", "2i", 0.1813, 0.61, 0.3391], ["In", "1a", 0, 0, 0], ["In", "1f", 0.5, 0, 0.5], ["Te", "2i", 0.0766, 0.8259, 0.6523], ["Te", "2i", 0.2215, 0.5085, 0.9205], ["Te", "2i", 0.4861, 0.0241, 0.1659], ["O", "2i", 0.1107, 0.465, 0.1026], ["O", "2i", 0.1648, 0.2218, 0.4293], ["O", "2i", 0.184, 0.7561, 0.9228], ["O", "2i", 0.2338, 0.5731, 0.7342], ["O", "2i", 0.2395, 0.1287, 0.9023], ["O", "2i", 0.2743, 0.8955, 0.1481], ["O", "2i", 0.2936, 0.8137, 0.5306], ["O", "2i", 0.4068, 0.0767, 0.6727]]}}, "values": {"volume_Å3_per_atom": 17.98, "density_g_per_cm3": 5.39, "formation_energy_eV_per_atom": -1.331, "band_gap_eV": 2.96, "least_direct_gap_eV": 3.0, "magnetic_order": "none"}, "measured": ["Measured at 298 K: a = 5.808 Å, b = 7.746 Å, c = 11.288 Å, α = 79.55°, β = 89.42° and γ = 69.38° (Bae et al., Inorganic Chemistry, 2014; COD 4341257). The relaxed volume is 0.2% larger. In the measured cell, the relaxed fractional coordinates put every atom within 0.28 Å of its measured place."], "notes_on_the_results": {"notes": ["Relaxed Cs₂In₂(Te₄O₁₀)(TeO₃)₂ (its formula unit is taken as CsInTe₃O₈): space group P-1, 26 atoms in the primitive cell, 17.98 Å³ per atom, 5.39 g/cm³", "Neighbours: Cs has 9 O at 2.91 to 3.51 Å [1 more O at 4.10 Å]. In1 and In2 have 6 O at 2.14 to 2.18 Å [InO₆ octahedron, angles 85 to 95°]. Te1 and Te3 have 3 O at 1.89 to 1.94 Å [TeO₃ trigonal pyramid]. Te2 has 4 O at 1.89 to 2.17 Å. O1 has 2 Te at 1.91 and 2.17 Å (102° apart) and 1 Cs at 3.11 Å. O2 has 1 Te at 1.89 Å, 1 In at 2.14 Å (Te–O–In 115°) and 2 Cs at 2.94 and 3.51 Å. O3 has 1 Te at 1.89 Å and 1 In at 2.17 Å (Te–O–In 145°). O4 has 2 Te at 1.94 and 2.08 Å (118° apart) and 2 Cs at 3.34 and 3.50 Å. O5 and O8 have 1 Te at 1.89 to 1.91 Å, 1 In at 2.17 to 2.18 Å (Te–O–In 115 to 135°) and 1 Cs at 3.30 to 3.48 Å. O6 and O7 have 1 Te at 1.89 Å, 1 In at 2.18 Å (Te–O–In 115 to 117°) and 1 Cs at 2.91 to 3.03 Å.", "Formation energy: −1.331 eV per atom, from bcc Cs (space group Im-3m), tetragonal In (space group I4/mmm), trigonal Te (space group P3_121) and O₂ molecules.", "Magnetism: no moments survive from a start with parallel spins.", "Band gap (PBEsol): 2.96 eV, indirect, from a point near k = (0.31, 0.56, 0.44) to a point near k = (0.54, 0.24, 0.26). At their nearest, the two edges' k-points lie 0.24 Å⁻¹ apart. The least direct gap is 3.00 eV, at a point near k = (0.42, 0.62, 0.6). Here k is in the reciprocal axes of the conventional cell."]}, "run_times": {"this_calculation": ["The learned potential PET-MAD, first guess at the structure, which DFT may not use (26 atoms): 19 s on 4 vCPUs (Intel Xeon).", "VASP, PBEsol single point, 2 runs (26 atoms): 2.6 min (12 k-points, spin-polarised, light settings) and 3.4 min (48 k-points) on 32 vCPUs (AMD EPYC).", "The learned potential PET-OMat, finite-difference Hessian to precondition DFT's relaxation (26 atoms): 15 s on 4 vCPUs (Intel Xeon).", "VASP, PBEsol relaxation (26 atoms, 12 k-points, 8 steps): 6.8 min on 32 vCPUs (AMD EPYC).", "VASP, PBEsol single point with band energies (26 atoms, 24 k-points, bands at 195 k-points): 16 min on 32 vCPUs (AMD EPYC).", "Together these used 16 vCPU-hours."]}}